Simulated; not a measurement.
{"formula": "Ga2Te3", "space_group": "P2_1/c", "property": "Bader charges", "method": {"name": "r²SCAN+rVV10, with Bader's analysis of the density", "program": "our DFT code", "known_error": "In our tests on over 100 crystals, our DFT code's and VASP's mean charges of an element differed by 0.01 e in the median, and by about 0.3 e at most, in perchlorates, where our DFT code's match a calculation with all the electrons."}, "notes": ["A Bader charge is not an oxidation state: in a salt it's usually smaller, and in an alloy it also counts how the atoms share the space.", "Our own script averages the atoms' charges, and gives any maximum of the density on a bond between two like atoms of a non-metal or metalloid to those atoms.", "The values leave out spin–orbit coupling.", "The remaining notes are on the crystal's structure and ground state.", "Without spin–orbit coupling, a narrow gap in r²SCAN+rVV10 of a compound of Sb, Te, Hg or Tl can be too wide as well as too narrow.", "With spin–orbit coupling a gap in r²SCAN+rVV10 is usually too narrow, so it needn't be nearer the real one than the gap without."], "caution": "The crystal's structure or ground state is in some doubt; see the notes after the results.", "structure": {"cell": {"a": 7.181, "b": 12.761, "c": 14.29, "beta": 89.54}, "sites": [["Ga", "4e", 0.0705, 0.0594, 0.3204], ["Ga", "4e", 0.0838, 0.7437, 0.3165], ["Ga", "4e", 0.4178, 0.0967, 0.6896], ["Ga", "4e", 0.4307, 0.0896, 0.1729], ["Te", "4e", 0.0732, 0.0635, 0.1317], ["Te", "4e", 0.0866, 0.7359, 0.1374], ["Te", "4e", 0.0942, 0.1013, 0.5978], ["Te", "4e", 0.4092, 0.7469, 0.9051], ["Te", "4e", 0.406, 0.0854, 0.8689], ["Te", "4e", 0.4281, 0.0843, 0.3615]], "relaxed_in": "r²SCAN+rVV10", "starting_structure": "a guess, made by putting other elements into another crystal's structure, and relaxing or resizing it with learned potentials"}, "values": {"mean_charges_e": {"Ga": 0.68, "Te": -0.45}, "mean_basin_volumes_Å3": {"Ga": 17.6, "Te": 42.8}}, "ground_state": {"method": "r²SCAN+rVV10", "program": "our DFT code", "energy_above_hull_meV_per_atom": 17, "magnetic_order": "none"}, "notes_on_the_results": {"notes": ["The remaining notes are on the crystal's structure and ground state.", "The crystal lies 17 meV per atom above another structure of this formula, one from the Materials Project in space group Cc.", "The ground state's band edges weren't searched for again with spin–orbit coupling, so its gap with that may be too wide."]}, "run_times": {"this_property": ["Our DFT code, r²SCAN+rVV10 single point with Bader charges (40 atoms, 45 k-points): 77 s on 16 vCPUs (AMD EPYC)."]}}